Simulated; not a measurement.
{"formula": "YbPb", "space_group": "P4/mmm", "property": "surface energy and work function", "of": {"face": "(1 0 0)", "termination": "half a plane of Pb, with Yb at 1.79 Å beneath it as cut"}, "method": {"name": "r²SCAN on a slab", "program": "dft", "known_error": "In our r²SCAN tests, work functions were 0.2 eV too low on average and up to 0.7 (37 faces of 16 crystals), and five elements' mean surface energies within 21% of measurement; compounds' are untested."}, "notes": ["The surface stress is rough: in our test on one face of a metal, it went from 0.8 to 1.9 N/m with the mesh and the thickness.", "The cut leaves half of one plane on each side, and a face that ends in a whole plane can have very different values.", "The cut breaks 25.2 Yb–Pb (3.36 Å), 12.6 Pb–Pb (3.57 Å) and 6.3 Yb–Yb (3.57 Å) bonds per nm², for the two new faces together.", "The slab is bare and stoichiometric. A learned potential (PET-OMat) chose its cut and starting positions, from which r²SCAN relaxed it. A reconstruction may have been missed, and no other thickness was tried.", "The values leave out spin–orbit coupling.", "The remaining notes are on the crystal's structure and ground state.", "r²SCAN binds trivalent Yb too weakly, by about 0.6 eV for each Yb atom beyond its usual error, and divalent YbCl₂ by 0.4, in our tests against measurement. It also puts Yb's filled 4f levels too high, which narrows the gap of a compound of divalent Yb or closes it."], "caution": "The crystal's structure or ground state is in some doubt; see the notes after the results.", "values": {"surface_energy_J_per_m2": 0.88, "work_function_eV": 4.36, "tensile_surface_stress_averaged_over_directions_N_per_m": 0.0, "outer_atoms_move_out_from_slab_middle_A": {"Pb": -0.38}}, "structure": {"cell": {"a": 3.571, "c": 4.44}, "sites": [["Yb", "1a", 0, 0, 0], ["Pb", "1d", 0.5, 0.5, 0.5]], "relaxed_in": "r²SCAN", "starting_structure": "a measured one from the Crystallography Open Database", "slab": {"atoms": 16, "thickness_A": 14.3, "surface_cell": {"a": 5.7, "b": 5.7, "gamma": 77.6}}}, "ground_state": {"method": "r²SCAN", "program": "dft", "energy_above_hull_meV_per_atom": 0, "magnetic_order": "none"}, "notes_on_the_results": {"notes": ["Another cut of this face gives 0.89 J/m².", "The remaining notes are on the crystal's structure and ground state.", "Learned potentials relaxed some other structures of this formula and put them higher, and DFT didn't calculate them, so one may still be lower.", "Spin–orbit coupling takes the ground state's density of states at the Fermi level from 0.65 to 1.14 per eV per atom. So large a change may come from a sharp peak, and is then unreliable."]}, "run_times": {"this_property": ["The learned potential PET-OMat, first guess at the structure, which DFT may not use (2 atoms): 11 s on 4 vCPUs (AMD EPYC).", "The learned potential PET-OMat, screening and relaxations of candidate slabs, 3 runs (at most 112 atoms): from 22 s (1 face) to 47 s (12 faces) on 16 vCPUs (AMD EPYC), summing to 92 s.", "r²SCAN relaxation in a fixed cell, 5 runs (cell with vacuum): from 12 s (8 atoms, 121 k-points, 4 steps) to 29 s (16 atoms, 66 k-points, 5 steps) on 16 vCPUs (AMD EPYC), summing to 1.9 min.", "r²SCAN single point, 4 runs (cell with vacuum): from 26 s (12 atoms, 160 k-points) to 30 s (16 atoms, 112 k-points) on 16 vCPUs (AMD EPYC), summing to 1.8 min.", "r²SCAN single point, 6 runs: from 12 s (2 atoms, 3,840 k-points) to 43 s (8 atoms, 256 k-points, cell with vacuum) on 4 vCPUs (AMD EPYC), summing to 2.9 min.", "Together these used 96 vCPU-minutes.", "These runs were for 5 cuts of its faces together."]}}